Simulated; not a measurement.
{"formula": "C7H8KNO3", "space_group": "P2_1/c", "property": "relaxed structure and formation energy", "method": {"name": "r²SCAN+rVV10", "program": "dft", "known_error": "On molecular and organic crystals with hydrogen in our tests, none with a Hubbard U, it put 14 formation energies 0.1 eV per atom below their measured enthalpies, and made volumes 5% too small, on average. Its competing phases and elements may have used any of our builds. Put on one zero, their energies agreed within 0.13 meV per atom in nine of ten, but about one magnetic run in fifty ended in another state."}, "notes": ["The hull is built from a list of measured and predicted phases of these elements, in the same method. Most of those were relaxed by a learned potential and then loosely by DFT, which in a few left the potential's cell as it was.", "The formation energy leaves out zero-point energy, which matters with so much hydrogen, and in our tests those of compounds rich in N–H bonds lay 0.06 to 0.19 eV per atom below their measured enthalpies.", "An organic compound can lie far above the hull and still keep, since its bonds change only over high barriers.", "The groups are judged by their atoms' distances, and leave out bonds to metals.", "A label such as C1 counts that element's sites, in the structure's order.", "The formation energy is relative to bcc K, graphite, O₂ molecules, N₂ molecules and H₂ molecules.", "Our list of phases has no other structure of this formula, so none was compared.", "The gap in r²SCAN+rVV10 is typically 20 to 30% too narrow, by our tests."], "structure": {"cell": {"a": 14.582, "b": 7.457, "c": 7.298, "beta": 96.78}, "sites": [["K", "4e", 0.0197, 0.2449, 0.0711], ["C", "4e", 0.1516, 0.5852, 0.7824], ["C", "4e", 0.2523, 0.5511, 0.7727], ["C", "4e", 0.2957, 0.6479, 0.6437], ["C", "4e", 0.3046, 0.075, 0.3857], ["C", "4e", 0.3877, 0.6225, 0.62], ["C", "4e", 0.3984, 0.0981, 0.3632], ["C", "4e", 0.4393, 0.4984, 0.7323], ["O", "4e", 0.1053, 0.0276, 0.3618], ["O", "4e", 0.1173, 0.7265, 0.7062], ["O", "4e", 0.1285, 0.0643, 0.8316], ["N", "4e", 0.2665, 0.1799, 0.513], ["H", "4e", 0.1402, 0.5588, 0.2926], ["H", "4e", 0.1864, 0.1143, 0.8899], ["H", "4e", 0.2075, 0.1305, 0.554], ["H", "4e", 0.2541, 0.7442, 0.5598], ["H", "4e", 0.312, 0.2307, 0.6152], ["H", "4e", 0.418, 0.699, 0.5161], ["H", "4e", 0.4385, 0.1935, 0.4519], ["H", "4e", 0.4881, 0.5231, 0.2807]], "relaxed_in": "r²SCAN+rVV10", "before_relaxation": {"source": "a measured one from the Crystallography Open Database", "space_group": "P2_1/c", "cell": {"a": 14.702, "b": 7.611, "c": 7.433, "beta": 96.9}, "sites": [["K", "4e", 0.0194, 0.2499, 0.0667], ["C", "4e", 0.1506, 0.584, 0.7803], ["C", "4e", 0.2513, 0.5511, 0.7696], ["C", "4e", 0.2938, 0.6484, 0.6438], ["C", "4e", 0.3035, 0.0736, 0.3781], ["C", "4e", 0.3854, 0.6246, 0.6201], ["C", "4e", 0.3968, 0.0949, 0.3561], ["C", "4e", 0.4369, 0.5018, 0.7283], ["O", "4e", 0.1051, 0.0287, 0.3558], ["O", "4e", 0.1167, 0.7246, 0.7101], ["O", "4e", 0.1267, 0.0635, 0.8298], ["N", "4e", 0.2659, 0.18, 0.5023], ["H", "4e", 0.1353, 0.547, 0.285], ["H", "4e", 0.184, 0.107, 0.888], ["H", "4e", 0.2118, 0.136, 0.534], ["H", "4e", 0.2562, 0.736, 0.57], ["H", "4e", 0.3057, 0.227, 0.595], ["H", "4e", 0.4141, 0.693, 0.524], ["H", "4e", 0.4334, 0.185, 0.439], ["H", "4e", 0.4953, 0.516, 0.289]]}}, "values": {"formation_energy_eV_per_atom": -0.537, "energy_above_hull_meV_per_atom": 109, "cohesive_energy_eV_per_atom": 4.88, "band_gap_eV": 3.42, "gap_is_direct": false, "least_direct_gap_eV": 3.45, "density_g_per_cm3": 1.63, "volume_Å3_per_atom": 9.85, "magnetic_order": "none", "covalent_groups_of_non_metals_per_formula_unit": {"C7H6NO2": 1, "H2O": 1}, "dimensions_of_bonding": 2, "is_polar": false, "nearest_neighbours_Å": {"O–H": 0.97, "N–H": 1.01, "C–H": 1.08, "C–O": 1.26, "C–N": 1.38, "C–C": 1.39, "K–O": 2.67}, "neighbours": {"K": "8 O (7 at 2.67 to 2.87 and 1 at 3.30 Å) [1 more O at 3.88 Å]", "C1": "2 O at 1.26 and 1.27 Å (123° apart) and 1 C at 1.50 Å", "C2": "3 C (1 at 1.40, 1 at 1.41 and 1 at 1.50 Å)", "C3, C5, C6 and C7": "1 H at 1.08 to 1.09 Å and 2 C at 1.39 to 1.41 Å (C–C–C 119 to 122°)", "C4": "1 N at 1.38 Å and 2 C at 1.41 Å", "O1": "1 C at 1.26 Å and 3 K (1 at 2.69, 1 at 2.84 and 1 at 2.87 Å)", "O2": "1 C at 1.27 Å and 2 K at 2.67 and 2.73 Å", "O3": "2 H at 0.97 and 0.98 Å (108° apart) and 3 K (1 at 2.73, 1 at 2.84 and 1 at 3.30 Å, the nearest two 82° apart)", "N": "2 H at 1.01 Å (115° apart) and 1 C at 1.38 Å", "H1": "1 O at 0.98 Å, facing 1 O at 1.74 Å (O–H···O 159°)", "H2": "1 O at 0.97 Å, facing 1 N at 2.07 Å (O–H···N 153°)", "H3": "1 N at 1.01 Å, facing 1 O at 2.07 Å (N–H···O 120°)", "H4, H6, H7 and H8": "1 C at 1.08 to 1.09 Å", "H5": "1 N at 1.01 Å"}, "shortest_distances_of_other_pairs_Å": {"K–C": 3.1, "K–K": 3.65}, "lowest_mixture_of_other_formulas": [{"formula": "C", "share_of_atoms": 0.3}, {"formula": "NH3·H2O", "space_group": "Pbca", "share_of_atoms": 0.263, "formation_energy_eV_per_atom": -0.675}, {"formula": "K4(CO3)2·3H2O", "space_group": "C2/c", "share_of_atoms": 0.263, "formation_energy_eV_per_atom": -1.595, "structure_is_from": "the Materials Project"}, {"formula": "CH4", "space_group": "I-43m", "share_of_atoms": 0.125, "formation_energy_eV_per_atom": -0.258, "structure_is_from": "the Materials Project"}, {"formula": "NH3", "space_group": "P2_13", "share_of_atoms": 0.05, "formation_energy_eV_per_atom": -0.365, "structure_is_from": "the Materials Project"}], "energy_above_that_mixture_meV_per_atom": 109}, "measured": ["Measured at 143 K: a = 14.702 Å, b = 7.611 Å, c = 7.433 Å and β = 96.90° (J. Chem. Soc., Dalton Trans., 2002; COD 7012218). The relaxed volume is 4.6% smaller. In the measured cell, the relaxed fractional coordinates put every atom but H within 0.08 Å of its measured place, and every H within 0.18 Å. A measured place of H is often rough, above all where it was found with X-rays, which hardly see H and put it too near the atom that it is bonded to."], "notes_on_the_results": {"notes": ["DFT reaches this structure both by itself and after a learned potential has taken the relaxation's first steps. No distortion of lower symmetry was looked for, except any that an order of spins or orbitals brings, so the crystal may be unstable against one.", "The strongest bonds, judged by their lengths, form layers, and the shortest contact between those is H–H at 2.23 Å. Between atoms other than H it is C–C at 3.64 Å.", "No moments survive from a start with parallel spins.", "The band gap is indirect, from the zone-boundary point k = (0, 0.5, 0) to the zone-boundary point k = (0.5, 0, 0). The least direct gap lies at Γ. Here k is in the reciprocal axes of the conventional cell."]}, "run_times": {"relaxation_and_ground_state": ["The learned potential PET-MAD, first guess at the structure, which DFT may not use (80 atoms): 91 s on 4 vCPUs (AMD EPYC).", "r²SCAN+rVV10 single point, 2 runs (80 atoms, 12 k-points, spin-polarised): 11 to 15 s each on 16 vCPUs (AMD EPYC).", "r²SCAN+rVV10 relaxation, 4 runs (80 atoms): from 19 s (8 k-points, 7 steps) to 43 s (12 k-points, 13 steps) on 16 vCPUs (AMD EPYC), summing to 1.8 min.", "r²SCAN+rVV10 single point with band energies, 2 runs (80 atoms, 18 k-points): 22 s (bands at 60 k-points) and 34 s (bands at 43 k-points) on 16 vCPUs (AMD EPYC).", "Together these used 56 vCPU-minutes."]}}